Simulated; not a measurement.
{"formula": "Eu2BN2Cl", "space_group": "R-3m", "property": "magnetic ground state among collinear orders", "method": {"name": "r²SCAN", "program": "dft", "known_error": "On compounds whose moments are Eu's in our tests, it told rightly whether a magnet has a net moment or is an antiferromagnet in 40 of 65, gave a net moment to 25 of the 51 antiferromagnets, and gave moments to all 6 that have no magnetic order. Its competing phases and elements may have used any of our builds. Put on one zero, their energies agreed within 0.13 meV per atom in nine of ten, but about one magnetic run in fifty ended in another state."}, "notes": ["The moments are spins alone, and a site's is that within a sphere whose radius is about 0.4 of its atom's shortest bond.", "The polarisation is averaged over about 0.1 eV.", "r²SCAN can make the volume of a compound of divalent Eu 5% too small.", "r²SCAN can choose the wrong magnetic order in a metal."], "caution": "Some of these results are doubtful; see the notes after them.", "structure": {"cell": {"a": 3.988, "c": 25.759}, "sites": [["Eu", "6c", 0, 0, 0.2475], ["B", "3a", 0, 0, 0], ["N", "6c", 0, 0, 0.0521], ["Cl", "3b", 0, 0, 0.5]], "relaxed_in": "r²SCAN", "starting_structure": "a calculated one, made by putting other elements into a structure from the Materials Project or the Crystallography Open Database and relaxing it with the learned potential PET-OMat"}, "values": {"magnetic_order": "ferromagnetic", "kind_of_order_is_decided_in_this_method": false, "net_moment_μB_per_formula_unit": 14.0, "magnetisation_T": 1.38, "site_moments_μB": {"Eu": 6.69, "N": -0.03}, "spin_polarisation_at_fermi_level_percent": 100, "whole_band_gap_of_the_insulating_spin_eV": 3.27, "list_of_orders": [{"order": "parallel spins", "energy_meV_per_magnetic_atom": 0}, {"order": "spins opposed in none of the Eu–Eu pairs at 3.99 Å, all at 4.76 Å, none at 4.99 Å and all at 6.21 Å", "energy_meV_per_magnetic_atom": 0.0}, {"order": "spins opposed in none of the Eu–Eu pairs at 3.99 Å, all at 4.76 Å, all at 4.99 Å and all at 6.21 Å", "energy_meV_per_magnetic_atom": 1.8}, {"order": "spins opposed in none of the Eu–Eu pairs at 3.99 Å, none at 4.76 Å, all at 4.99 Å and none at 6.21 Å", "energy_meV_per_magnetic_atom": 1.9}]}, "ground_state": {"method": "r²SCAN", "program": "dft", "energy_above_hull_meV_per_atom": 0}, "notes_on_the_results": {"notes": ["By their coarse meshes of k-points, the list's energies can be several meV off.", "The magnetic order is undecided, since the lowest states are too close to rank with confidence. One of them has opposed spins and no net moment, and the values are for another. The pairs that Cl bridges at over 140° are Eu–Cl–Eu at 6.21 Å (180°).", "This is the lowest state found from nine collinear starts. The list's distances and energies, per Eu, are from rougher runs with fewer k-points, on the structure relaxed from parallel spins. With the full k-points, and relaxed only where that promised a gain, the best other state lies within 0.1 meV per Eu of it. The list leaves out further states, from +11.3 up.", "It is a half-metal, with its gap in the minority spin. r²SCAN puts europium's filled 4f states too high, which often closes a gap, and then makes its magnetic order and spin polarisation unreliable. In that functional the crystal's electrons nearly fill whole bands, so the real one may well be a semiconductor."]}}